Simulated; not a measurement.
{"formula": "Y3Si2", "space_group": "P4/mbm", "property": "phonon-limited electrical resistivity", "method": {"name": "An attempt at harmonic phonons and their coupling to each spin's electrons by linear response in PBEsol, without spin–orbit coupling", "program": "dft", "known_error": "It leaves out magnons and disorder of the spins, and in our tests it gave 0.24 to 0.79 times the measured resistivities of seven magnets that are ordered at 300 K, and Fe's current a polarisation of 21%, against 77% measured in a film (arXiv:2412.20531)."}, "notes": ["It's in PBEsol since we don't run r²SCAN's linear response on magnets."], "caution": "The crystal's structure or ground state is in some doubt; see the notes after the results.", "structure": {"cell": {"a": 7.503, "c": 4.238}, "sites": [["Y", "2a", 0, 0, 0], ["Y", "4h", 0.1752, 0.6752, 0.5], ["Si", "4g", 0.3836, 0.8836, 0]], "relaxed_in": "r²SCAN", "starting_structure": "a calculated one from the Alexandria database"}, "values": {"resistivity_300K_microohm_cm": null}, "ground_state": {"method": "r²SCAN", "program": "dft", "energy_above_hull_meV_per_atom": 29, "magnetic_order": "ferromagnetic", "kind_of_order_is_decided_in_this_method": false}, "notes_on_the_results": {"notes": ["No value is given. PBEsol loses its moments, so the response would be of another state than the ground state's. Either state may be the real one.", "The remaining notes are on the crystal's structure and ground state.", "The magnetic order is undecided, since a rougher run with opposed spins, which are slight within the atomic spheres, ended near or below parallel spins and wasn't followed up. DFT often gives a metal weak moments that the real one lacks, so this one's may not be real."]}, "run_times": {"this_property": ["PBEsol single point (10 atoms, 54 k-points, spin-polarised): 11 s on 4 vCPUs (Intel Xeon Platinum 8488C).", "PBEsol relaxation (10 atoms, 160 k-points, 6 steps): 21 s on 4 vCPUs (Intel Xeon).", "PBEsol single point, 2 runs (10 atoms, 384 k-points): 16 s and 34 s (spin-polarised) on 4 vCPUs (Intel Xeon).", "Together these used 5.5 vCPU-minutes."]}}